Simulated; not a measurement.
{"material": "amorphous Hf₀.₈Sc₀.₂O₁.₉ on InGaSb₂", "family": "amorphous insulators on silicon, germanium and other cubic channels", "design": {"channel": "InGaSb2", "host": "Hf", "guest": "Sc", "share": 0.2, "nitrogen": 0}, "what": "one cell of amorphous Hf₀.₈Sc₀.₂O₁.₉", "formula": "Hf24Sc6O57", "method": "Quenched from the melt with the learned potential PET-MAD, which also gave the vibrations, and relaxed with its cell in r²SCAN (our DFT code). The gap with vibrations is from one snapshot, so its difference from the gap at rest is noisy. A gap is at Γ. It passes over one filled level for every 20 anions, and up to as many empty ones that are spread over fewer than ten atoms. The optical permittivity is from r²SCAN in VASP.", "check_against_measurements": {"summary": "This method failed its check, against internal photoemission from one group on 12 channels and photoemission from seven groups on silicon. Between channels, a change in the insulator's conduction edge over the channel's valence edge was 0.68 eV off (root mean square), where 0.5 was allowed and predicting no change gives 0.70. A change of insulator was 0.69 eV off for electrons, against 0.64, and 0.87 for holes, against 0.92. Without silica, both were about twice as far off as predicting no change. Against internal photoemission, the conduction edges of insulators other than silica lay 0.5 eV too low on silicon, on average, and 0.5 eV too high on germanium. Barriers for holes were 0.7 eV too high on average, and Al₂O₃'s and HfO₂'s on silicon 0.9 to 2.3 eV too high. Nine of the alloy channels weren't compared, SiGe among them. The channel's gap, which the barrier for electrons subtracts, is unchecked, as are the density, the permittivity and the bonds.", "properties": {}}, "caveats": ["By our own rule, a cell is partly crystallised if its cations' strongest Bragg peak is over half a perfect crystal's. Glassy ones have 0.15 to 0.4 of it, and some lie between.", "The hybrid's gaps of these glasses can miss those of real films by about 2 eV either way. Silica's is 9.9 eV against a measured 8.9 (Afanas'ev and Stesmans, 2000)."], "quench_ps": 14.4, "partly_crystallised": false, "density_g_cm3": 7.667, "optical_permittivity_zz": 3.935, "gap_ev": {"r2scan": 4.83, "hse06": 5.793, "dielectric_dependent_pbe0": 6.593, "dielectric_dependent_pbe0_with_vibrations": 6.184}, "cations": {"Hf": {"anions_around": 6.167, "median_bond_angstrom": 2.094}, "Sc": {"anions_around": 6.0, "median_bond_angstrom": 2.097}}, "largest_force_left_ev_angstrom": 0.024, "structure_from_learned_potential": {"lattice_angstrom": [[10.585, 0.0, 0.0], [0.0, 10.585, 0.0], [0.0, 0.0, 10.585]], "sites_fractional": [["O", 0.1344, 0.5921, 0.3836], ["O", 0.23, 0.9168, 0.5961], ["Hf", 0.7747, 0.7876, 0.413], ["O", 0.7333, 0.8752, 0.576], ["Hf", 0.9287, 0.2558, 0.8994], ["O", 0.9621, 0.4804, 0.2001], ["Hf", 0.6332, 0.2866, 0.7063], ["O", 0.5053, 0.4414, 0.3464], ["O", 0.7476, 0.9579, 0.3393], ["Hf", 0.2552, 0.2066, 0.0797], ["O", 0.3848, 0.5908, 0.1422], ["O", 0.4619, 0.1933, 0.4105], ["Hf", 0.3799, 0.0221, 0.7144], ["O", 0.4833, 0.9586, 0.8499], ["Hf", 0.7099, 0.7206, 0.698], ["O", 0.9871, 0.0782, 0.8418], ["O", 0.891, 0.2088, 0.2951], ["O", 0.3226, 0.3469, 0.1896], ["O", 0.957, 0.9429, 0.1367], ["O", 0.5016, 0.4262, 0.6077], ["O", 0.7358, 0.3787, 0.5795], ["O", 0.9507, 0.1419, 0.592], ["O", 0.3256, 0.2422, 0.9149], ["O", 0.8387, 0.1991, 0.0559], ["O", 0.4325, 0.8191, 0.0674], ["Hf", 0.2207, 0.3895, 0.8682], ["Hf", 0.5875, 0.0508, 0.4217], ["Sc", 0.0759, 0.9332, 0.9718], ["Hf", 0.1504, 0.7822, 0.7176], ["O", 0.6808, 0.9629, 0.072], ["O", 0.801, 0.6326, 0.5334], ["O", 0.095, 0.2784, 0.9991], ["Hf", 0.0969, 0.0585, 0.6763], ["O", 0.1723, 0.7854, 0.0951], ["O", 0.6423, 0.3972, 0.1188], ["O", 0.9934, 0.4156, 0.4969], ["Sc", 0.8614, 0.2686, 0.4749], ["Hf", 0.8179, 0.0179, 0.686], ["Sc", 0.3109, 0.5044, 0.3057], ["O", 0.7785, 0.4309, 0.3542], ["Hf", 0.508, 0.2859, 0.2332], ["Hf", 0.2885, 0.6653, 0.998], ["O", 0.6517, 0.1644, 0.2648], ["O", 0.2015, 0.9621, 0.8202], ["O", 0.0535, 0.6163, 0.6869], ["O", 0.4832, 0.1783, 0.6847], ["O", 0.5684, 0.6771, 0.8317], ["O", 0.3706, 0.5118, 0.8961], ["Hf", 0.1518, 0.5037, 0.5552], ["O", 0.2599, 0.3892, 0.4482], ["O", 0.8011, 0.6129, 0.8265], ["Hf", 0.632, 0.5084, 0.4755], ["O", 0.2468, 0.1657, 0.6466], ["O", 0.0298, 0.3906, 0.793], ["Hf", 0.943, 0.5484, 0.3669], ["O", 0.142, 0.5399, 0.9698], ["O", 0.7736, 0.1857, 0.7896], ["O", 0.4869, 0.8913, 0.3155], ["O", 0.985, 0.9006, 0.6593], ["O", 0.7382, 0.8811, 0.8115], ["O", 0.5602, 0.6574, 0.5933], ["O", 0.9366, 0.7434, 0.3328], ["O", 0.4683, 0.9501, 0.5547], ["Hf", 0.5985, 0.8533, 0.95], ["O", 0.2739, 0.4349, 0.6902], ["Sc", 0.3706, 0.288, 0.5577], ["O", 0.3964, 0.6685, 0.3667], ["Hf", 0.6753, 0.5227, 0.962], ["O", 0.3086, 0.7286, 0.8172], ["Sc", 0.3475, 0.9522, 0.1765], ["O", 0.6424, 0.6829, 0.0686], ["O", 0.233, 0.8976, 0.3324], ["O", 0.2827, 0.6703, 0.5909], ["O", 0.7066, 0.1238, 0.5529], ["Hf", 0.8033, 0.0529, 0.1786], ["Hf", 0.5142, 0.7111, 0.2157], ["Sc", 0.0764, 0.8392, 0.2421], ["Hf", 0.8263, 0.3534, 0.1783], ["O", 0.0418, 0.7607, 0.8812], ["Hf", 0.9824, 0.5716, 0.8618], ["O", 0.4169, 0.1241, 0.1553], ["O", 0.1912, 0.0305, 0.0952], ["O", 0.8541, 0.4375, 0.9771], ["O", 0.6025, 0.4062, 0.8422], ["Hf", 0.3495, 0.8244, 0.4623], ["O", 0.6572, 0.6664, 0.3365], ["Hf", 0.4203, 0.5839, 0.7208]]}, "structure_after_r2scan": {"lattice_angstrom": [[10.613, -0.263, 0.2], [-0.263, 10.459, -0.107], [0.2, -0.107, 10.675]], "sites_fractional": [["O", 0.1424, 0.5908, 0.3955], ["O", 0.23, 0.918, 0.5971], ["Hf", 0.782, 0.7892, 0.4108], ["O", 0.743, 0.8735, 0.577], ["Hf", 0.9275, 0.2502, 0.9008], ["O", 0.9749, 0.4781, 0.2059], ["Hf", 0.6352, 0.2893, 0.7069], ["O", 0.5025, 0.4375, 0.3528], ["O", 0.743, 0.9568, 0.3404], ["Hf", 0.255, 0.206, 0.0783], ["O", 0.3774, 0.5951, 0.1472], ["O", 0.4566, 0.1859, 0.4094], ["Hf", 0.3785, 0.0239, 0.7172], ["O", 0.4849, 0.9678, 0.847], ["Hf", 0.7194, 0.7192, 0.6995], ["O", 0.9786, 0.0751, 0.8333], ["O", 0.8902, 0.2096, 0.2932], ["O", 0.3232, 0.3424, 0.1935], ["O", 0.9476, 0.9455, 0.1283], ["O", 0.5047, 0.4282, 0.6148], ["O", 0.7341, 0.3795, 0.5738], ["O", 0.9564, 0.1343, 0.5829], ["O", 0.3269, 0.244, 0.9131], ["O", 0.8325, 0.1975, 0.0568], ["O", 0.4291, 0.8197, 0.0653], ["Hf", 0.2212, 0.3867, 0.8666], ["Hf", 0.5852, 0.0513, 0.4236], ["Sc", 0.0702, 0.9328, 0.9689], ["Hf", 0.1508, 0.7807, 0.72], ["O", 0.672, 0.9547, 0.0767], ["O", 0.8066, 0.6332, 0.5246], ["O", 0.0955, 0.2682, 0.9961], ["Hf", 0.096, 0.0552, 0.6717], ["O", 0.1655, 0.7854, 0.0905], ["O", 0.6453, 0.3936, 0.1249], ["O", 0.9888, 0.414, 0.4976], ["Sc", 0.8605, 0.2622, 0.4748], ["Hf", 0.8181, 0.0214, 0.6852], ["Sc", 0.3129, 0.5008, 0.3108], ["O", 0.7798, 0.4364, 0.3517], ["Hf", 0.5074, 0.2806, 0.2354], ["Hf", 0.2884, 0.6656, 0.0015], ["O", 0.6502, 0.1644, 0.2665], ["O", 0.1979, 0.9679, 0.8209], ["O", 0.0519, 0.6116, 0.6896], ["O", 0.4852, 0.1789, 0.6757], ["O", 0.5656, 0.6895, 0.8236], ["O", 0.3716, 0.5161, 0.8942], ["Hf", 0.1496, 0.4965, 0.5597], ["O", 0.2574, 0.3823, 0.4528], ["O", 0.7999, 0.6079, 0.8272], ["Hf", 0.6338, 0.5088, 0.4742], ["O", 0.2499, 0.1688, 0.6542], ["O", 0.0303, 0.3844, 0.7936], ["Hf", 0.9522, 0.5523, 0.3712], ["O", 0.1396, 0.5386, 0.9651], ["O", 0.7742, 0.1916, 0.7862], ["O", 0.4833, 0.8984, 0.311], ["O", 0.9878, 0.8906, 0.6593], ["O", 0.7421, 0.8842, 0.8123], ["O", 0.5697, 0.6577, 0.5926], ["O", 0.947, 0.7487, 0.3305], ["O", 0.468, 0.9454, 0.5557], ["Hf", 0.5907, 0.8568, 0.9411], ["O", 0.2731, 0.4393, 0.6907], ["Sc", 0.3732, 0.2906, 0.5569], ["O", 0.4028, 0.6684, 0.3699], ["Hf", 0.6796, 0.5144, 0.9711], ["O", 0.3045, 0.7333, 0.821], ["Sc", 0.3495, 0.9544, 0.1769], ["O", 0.6343, 0.6797, 0.0616], ["O", 0.2333, 0.8967, 0.3321], ["O", 0.2853, 0.6738, 0.5933], ["O", 0.7092, 0.1238, 0.553], ["Hf", 0.7965, 0.0497, 0.1769], ["Hf", 0.5163, 0.7175, 0.2144], ["Sc", 0.0769, 0.8619, 0.233], ["Hf", 0.8303, 0.3542, 0.1827], ["O", 0.0351, 0.7602, 0.8831], ["Hf", 0.9803, 0.5673, 0.8649], ["O", 0.4191, 0.1271, 0.1405], ["O", 0.1858, 0.0269, 0.1093], ["O", 0.8582, 0.4393, 0.9835], ["O", 0.6031, 0.402, 0.8499], ["Hf", 0.3442, 0.8247, 0.459], ["O", 0.6567, 0.6728, 0.333], ["Hf", 0.419, 0.5935, 0.7181]]}, "run_times": ["r²SCAN and HSE06 on the channel's crystal in our DFT code (8 atoms): 296 s on 16 vCPUs (Intel Xeon).", "melt, quench and vibrations of the glass with PET-MAD, 6 runs (87 atoms): 2,039 to 2,196 s each on 4 vCPUs (AMD EPYC).", "r²SCAN relaxation of the glass in our DFT code, 6 runs (87 atoms): 123 to 295 s each on 16 vCPUs (AMD EPYC, Intel Xeon).", "levels of the glass in our DFT code, once with HSE06 and twice with dielectric-dependent PBE0, 6 runs (87 atoms): 292 to 955 s each on 16 vCPUs (AMD EPYC, Intel Xeon).", "melt and quench of the insulator on the channel with PET-MAD, 10 runs (274 atoms): 1,063 to 1,516 s each on 16 vCPUs (AMD EPYC, Intel Xeon).", "r²SCAN relaxation of the stack in our DFT code, 10 runs (274 atoms): 603 to 1,373 s each on 16 vCPUs (AMD EPYC, Intel Xeon)."]}